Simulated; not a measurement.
{"formula": "Ca4NiO6", "space_group": "R-3c", "property": "point defect", "of": {"defect": "Cl on O's site"}, "method": {"name": "DD-RSH-CAM supercell at one k-point, with the atoms held where r²SCAN left them after a search in PBEsol, and corrected for its size", "program": "VASP 6.6.1, with our DFT code for the band gap and the permittivities, and pydefect 0.10.1 for the correction", "known_error": "Seventeen donors' levels were 0.19 eV from measured ones on average, but the six deeper than 0.1 eV were 0.4 off and the worst 1.7."}, "notes": ["Charges from +1 to −1 were calculated, in a supercell of 88 atoms whose images lie 11.1 Å apart. There, at one mean-value k-point, away from Γ, VASP relaxed ten defect structures with PBEsol, and then, with r²SCAN, the best at each charge that the defect held. A relaxation stops, often at its first step in the second functional, once it is predicted to gain under 4 meV more in the first or 8 meV in the second, and that gain is counted. One that runs out of steps may have up to 50 meV left. The size correction (after Kumagai and Oba) uses a static permittivity of 15.2 to 16.2 by axis.", "VASP then ran DD-RSH-CAM on three of the defect's structures and on the perfect cell, with the atoms held. Those are the states that were stable in r²SCAN or might become so, and the hybrid hasn't tested any other charge. The valence-band top is the perfect cell's highest level, moved by r²SCAN's step from its k-point to the true top, and the gap of 4.3 eV is DD-RSH-CAM's by our DFT code. DD-RSH-CAM's share of exact exchange falls from 100% at short range to 20% at long range, which is the inverse of the crystal's electronic permittivity, and is half way between at 0.3 Å. Where a band edge is made of d levels whose shell isn't full, DD-RSH-CAM's gap can be far too wide: by 1 to 3 eV in the monoxides from MnO to NiO (Liu et al., 2020, J. Phys.: Condens. Matter 32, 015502). In our tests it is 0.7 eV too wide in TiO₂, whose shell is empty, and in LiCoO₂, whose cobalt has no moment, it is 6.5 eV where HSE06 gives 4.2.", "The remaining notes are on the crystal's structure and ground state.", "The gap in r²SCAN is typically 20 to 30% too narrow, by our tests."], "caution": "Some of these results are doubtful; see the notes after them.", "values": {"host_band_gap_eV": 4.25, "stable_charges": null, "transition_levels": null}, "structure": {"cell": {"a": 9.093, "c": 11.075}, "sites": [["Ca", "6a", 0, 0, 0.25], ["Ca", "18e", 0.3714, 0, 0.25], ["Ni", "6b", 0, 0, 0], ["O", "36f", 0.0296, 0.1846, 0.4006]], "relaxed_in": "r²SCAN", "starting_structure": "a guess, made by putting other elements into another crystal's structure, and relaxing or resizing it with learned potentials"}, "ground_state": {"method": "r²SCAN", "program": "our DFT code", "energy_above_hull_meV_per_atom": 0, "magnetic_order": "none"}, "notes_on_the_results": {"notes": ["The defect seems to be neutral at every Fermi level, with no level found in the gap. No positive state was found to be stable in the gap. No negative state was found to be stable in the gap.", "Counting from the valence-band top, the study from r²SCAN's energies, in HSE06's gap of 3.0 eV, has (+1/0) at 1.67 eV. That puts (+1/0) 1.37 eV below HSE06's conduction-band bottom.", "At a charge of 0, with one unpaired electron and 51% of the atoms' spin on eight Ni, it has 1 Ni at 2.38 Å, 5 Ca at 2.53 to 2.82 Å and 2 O at 2.72 to 2.75 Å, where O had 1 Ni at 1.91 Å, 5 Ca at 2.28 to 2.57 Å and 1 O at 2.83 Å, and lies 0.4 Å off the site.", "At a charge of 0, DD-RSH-CAM leaves a force of 1.1 eV/Å, net of any in the perfect cell, on an atom, so that state might gain up to some tenths of an eV by relaxing.", "At a charge of 0 the host's own atoms have taken moments in the hybrid, which the runs without spin lack. That can make it far too stable, so these levels and energies can't be trusted. At a charge of −1 the extra electrons spread widely from each of the search's usual starting structures that settled in PBEsol, whose conduction band lies too low. So four distorted starting structures were relaxed again at a k-point where that band lies 0.12 eV higher. None gave a settled structure with those electrons localised in the gap. A DX centre isn't ruled out.", "In our runs such a defect very seldom keeps an odd electron at every Fermi level, so another stable charge and its level may well have been missed. Only the nearest neighbours are listed, so longer bonds may be left out. The host's Ni may turn high-spin beside a defect, which wasn't sought, so lower states may have been missed."]}, "run_times": {"this_property": ["Our DFT code, r²SCAN DFPT permittivity and Born charges with their ground state (22 atoms, 54 k-points, further k-points of its own for the field's response): 20 s on 16 vCPUs (AMD EPYC).", "Our DFT code, RPA@r²SCAN dielectric matrix at one q-point with its ground state (22 atoms, 4 k-points, 1,103 empty bands, 150 eV screening cutoff): 35 s on 16 vCPUs (Intel Xeon).", "Our DFT code, DD-RSH-CAM single point (22 atoms, 32 k-points): 47 s on 16 vCPUs (AMD EPYC).", "Our DFT code, r²SCAN single point (22 atoms, 32 k-points): 10 s on 4 vCPUs (Intel Xeon).", "Our DFT code, HSE06 single point (22 atoms, 32 k-points): 48 s on 16 vCPUs (Intel Xeon).", "Our DFT code, r²SCAN single point with band energies (22 atoms, 108 k-points, bands at 4 k-points): 24 s on 4 vCPUs (Intel Xeon).", "Our DFT code, r²SCAN DFPT Γ-point phonons, permittivity and Born charges with their ground state (22 atoms, 54 k-points, further k-points of its own for the field's response): 97 s on 16 vCPUs (Intel Xeon).", "pydefect, finite-size charge corrections, 12 runs: 2 to 3 s each on 4 vCPUs, summing to 31 s.", "Its runs, timed or not, include those on the perfect crystal, and the semilocal search for the defect's structures."]}}